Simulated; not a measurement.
{"formula": "K3RhCl6", "space_group": "P2_1/c", "property": "electric field gradients and quadrupole couplings", "method": {"name": "r²SCAN+rVV10", "program": "dft", "known_error": "In our tests on 74 crystals, 83 quadrupole couplings of various elements lay typically 10% from the measured ones, and within 25% four times in five, though small ones can be far off."}, "notes": ["The gradients are for atoms at rest. Vzz is the tensor's principal value of largest size. A coupling is the size of eQVzz/h, for the isotope's tabulated quadrupole moment Q (Stone, IAEA, INDC(NDS)-0833, 2021). A site's number counts its element's sites in the structure's order.", "The remaining notes are on the crystal's structure and ground state.", "In our tests on compounds of Rh, Ir, Pd, Pt or Au with oxygen or a halogen, the gap in r²SCAN+rVV10 was typically 30 to 50% narrower than HSE06's, which may itself be too wide."], "structure": {"cell": {"a": 12.427, "b": 7.39, "c": 11.743, "beta": 108.12}, "sites": [["K", "4e", 0.0984, 0.0431, 0.3588], ["K", "4e", 0.3168, 0.5696, 0.2648], ["K", "4e", 0.3181, 0.0678, 0.1146], ["Rh", "2a", 0, 0, 0], ["Rh", "2d", 0.5, 0, 0.5], ["Cl", "4e", 0.0928, 0.2391, 0.603], ["Cl", "4e", 0.1188, 0.0024, 0.8786], ["Cl", "4e", 0.1239, 0.6899, 0.641], ["Cl", "4e", 0.3511, 0.6943, 0.0055], ["Cl", "4e", 0.3586, 0.2065, 0.3965], ["Cl", "4e", 0.4999, 0.131, 0.6827]], "relaxed_in": "r²SCAN+rVV10", "starting_structure": "a calculated one from the Materials Project"}, "values": {"sites": {"K1": {"Vzz_1e21_V_per_m2": 0.77, "asymmetry": 0.68, "isotope": "39K", "quadrupole_coupling_size_MHz": 1.12, "highest_NQR_line_MHz": 0.6}, "K2": {"Vzz_1e21_V_per_m2": 1.08, "asymmetry": 0.35, "isotope": "39K", "quadrupole_coupling_size_MHz": 1.57, "highest_NQR_line_MHz": 0.8}, "K3": {"Vzz_1e21_V_per_m2": -0.99, "asymmetry": 0.76, "isotope": "39K", "quadrupole_coupling_size_MHz": 1.45, "highest_NQR_line_MHz": 0.79}, "Rh1": {"Vzz_1e21_V_per_m2": 2.14, "asymmetry": 0.48}, "Rh2": {"Vzz_1e21_V_per_m2": -1.3, "asymmetry": 0.37}, "Cl1": {"Vzz_1e21_V_per_m2": 18.3, "asymmetry": 0.02, "Vzz_axis": "towards a neighbouring Rh", "isotope": "35Cl", "quadrupole_coupling_size_MHz": 36.2, "highest_NQR_line_MHz": 18.1}, "Cl2": {"Vzz_1e21_V_per_m2": 19.1, "asymmetry": 0.06, "Vzz_axis": "towards a neighbouring Rh", "isotope": "35Cl", "quadrupole_coupling_size_MHz": 37.7, "highest_NQR_line_MHz": 18.9}, "Cl3": {"Vzz_1e21_V_per_m2": 18.1, "asymmetry": 0.1, "Vzz_axis": "towards a neighbouring Rh", "isotope": "35Cl", "quadrupole_coupling_size_MHz": 35.9, "highest_NQR_line_MHz": 18.0}, "Cl4": {"Vzz_1e21_V_per_m2": 17.8, "asymmetry": 0.08, "Vzz_axis": "towards a neighbouring Rh", "isotope": "35Cl", "quadrupole_coupling_size_MHz": 35.1, "highest_NQR_line_MHz": 17.6}, "Cl5": {"Vzz_1e21_V_per_m2": 17.8, "asymmetry": 0.07, "Vzz_axis": "towards a neighbouring Rh", "isotope": "35Cl", "quadrupole_coupling_size_MHz": 35.2, "highest_NQR_line_MHz": 17.6}, "Cl6": {"Vzz_1e21_V_per_m2": 16.9, "asymmetry": 0.02, "Vzz_axis": "towards a neighbouring Rh", "isotope": "35Cl", "quadrupole_coupling_size_MHz": 33.4, "highest_NQR_line_MHz": 16.7}}}, "ground_state": {"method": "r²SCAN+rVV10", "program": "dft", "energy_above_hull_meV_per_atom": 0, "magnetic_order": "none"}, "notes_on_the_results": {"notes": ["By Löwdin's projections, Cl1's p orbital along the axis of Vzz holds 1.64 electrons, and the two across it 1.96 each on average; Cl2's p orbital along the axis of Vzz holds 1.63 electrons, and the two across it 1.96 each on average; Cl3's p orbital along the axis of Vzz holds 1.64 electrons, and the two across it 1.96 each on average. These counts move charge from anions to cations, so they compare only between sites with like neighbours, and to about 0.03 electron. In our tests such counts followed large changes of a gradient, but not always those of about 10%."]}, "run_times": {"this_property": ["r²SCAN+rVV10 single point with electric field gradients (40 atoms, 36 k-points): 28 s on 16 vCPUs (AMD EPYC).", "r²SCAN+rVV10 single point (40 atoms, 36 k-points): 43 s on 16 vCPUs (AMD EPYC).", "Together these used 19 vCPU-minutes."]}}